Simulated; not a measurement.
{"formula": "SrCa2ZnF8", "space_group": "P2/m", "property": "large polarons", "method": {"name": "r²SCAN, by Fröhlich's model and Feynman's solution of it, from the band masses, the Born charges and the vibrations at Γ", "program": "dft", "known_error": "In our tests on six simple semiconductors and halides, the electrons' coupling lay within 20% of the value that follows from measurements in five (listed by Devreese, arXiv:cond-mat/0004497) and was half of it in CuCl (whose measured phonon we took from memory), and holes, edges of d or f bands and compounds of Pb, Bi or Po weren't tested."}, "notes": ["Masses are in electron masses, at the polar phonons' energy from each band edge, and α is the Fröhlich coupling. The model leaves out short-range forces, which can trap a carrier whatever its α.", "Here k is in the reciprocal vectors of the cell that is given.", "The remaining notes are on the crystal's structure and ground state.", "The gap of a halide in r²SCAN is typically 25 to 35% too narrow, by our tests."], "caution": "Some of these results are doubtful; see the notes after them.", "structure": {"cell": {"a": 3.96, "b": 7.546, "c": 5.394, "beta": 94.49}, "sites": [["Sr", "1a", 0, 0, 0], ["Ca", "2l", 0.5, 0.2639, 0.5], ["Zn", "1b", 0, 0.5, 0], ["F", "2m", 0.4885, 0, 0.7345], ["F", "2n", 0.4381, 0.5, 0.2313], ["F", "4o", 0.0345, 0.2755, 0.753]], "relaxed_in": "r²SCAN", "starting_structure": "a calculated one from the Alexandria database"}, "values": {"electron_frohlich_coupling": 4.74, "electron_polaron_binding_meV": 236, "electron_polaron_mass_m_e": 2.1, "hole_frohlich_coupling": 23.5, "hole_polaron_binding_meV": null, "hole_polaron_mass_m_e": null, "mean_longitudinal_polar_phonon_meV": 46}, "ground_state": {"method": "r²SCAN", "program": "dft", "energy_above_hull_meV_per_atom": 68, "magnetic_order": "none"}, "notes_on_the_results": {"notes": ["ε∞ is 2.27 and ε₀ is 10.7, and 1/ε∞ − 1/ε₀, as a mean over directions, is 0.344. The longitudinal polar modes that screen most lie between 24 and 57 meV.", "Electrons, at Γ: the conductivity mass is 0.61, and α uses ⟨√m⟩² = 0.61. Summed over the polar modes, α is 4.74, and with a mean phonon of 46 meV the length √(ħ/2mω) is 11.6 Å. The polaron is bound by 236 meV, and its mass is 2.1.", "Holes, at a point near k = (0.36, 0.5, −0.48): the conductivity mass is 14, and α uses ⟨√m⟩² = 15. Summed over the polar modes, α is 23.53, and with a mean phonon of 46 meV the length √(ħ/2mω) is 2.3 Å. The polaron is bound by 2850 meV, and its mass is 97000. The polaron's binding and mass count as no value, since so strongly coupled a carrier may well trap itself and hop, which a large polaron's model doesn't describe."]}, "run_times": {"this_property": ["r²SCAN DFPT Γ-point phonons, permittivity and Born charges with their ground state (12 atoms, 60 k-points, further k-points of its own for the field's response): 46 s on 16 vCPUs (Intel Xeon).", "r²SCAN single point with band energies, 2 runs (12 atoms, 60 k-points): 9 s (bands at 105 k-points) and 9 s (bands at 196 k-points) on 16 vCPUs (Intel Xeon).", "Together these used 17 vCPU-minutes."]}}